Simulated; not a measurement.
{"conductor": "Ru (hcp)", "grain_boundary": "asymmetric 86° boundary (8 -9 1 5)/(4 -3 -1 -15)", "guest": "C", "series": ["One C atom in each repeat of the asymmetric 86° boundary (8 -9 1 5)/(4 -3 -1 -15) of Ru (hcp)"], "method_of_the_energies": "Plane-wave PAW DFT in our DFT code, at 0 K, without vibrations or spin–orbit coupling. The periodic cell has 234 atoms, and two boundaries about 15 Å apart, which an inversion makes alike. r²SCAN relaxed its atoms (to 0.015 eV/Å, on a coarser mesh, and without the program's test for saddles) and its third vector. The energies are single points on a mesh of 20 k-points in the whole zone, in a single layer along the normal, with a Gaussian smearing of 0.15 eV extrapolated to none, and with the search for lower electronic states on. Those in PBEsol and RPBE are on r²SCAN's structures, scaled evenly to each method's own bulk volume. The plane waves fade out smoothly around 540 eV in r²SCAN, 510 eV in PBEsol and 510 eV in RPBE. The segregation energy is the cost of moving the guest to the boundary from the perfect crystal, so a negative one favours the boundary. In the perfect crystal the guest has the lowest of 3 forms that r²SCAN relaxed, in holes that a learned potential proposed or in an atom's place. That cell is fixed, and has 144 sites and 66 k-points. Any of the host's atoms that are gained or lost count at the bulk's energy. The clean boundary has the same cutoffs and k-points.", "method_of_the_resistance": "Landauer transmission at zero bias between two semi-infinite perfect crystals, from plane-wave PAW DFT in our DFT code, in r²SCAN, PBEsol and LAK (the meta-GGA of Lebeda, Aschebrock and Kümmel), all on one structure. The junction's potential comes from a slab of 350 atoms, with about 15 Å or more of each crystal, k-points that span 38 Å or more, a Gaussian smearing of 0.1 eV and no search for lower electronic states. Each crystal's potential comes from a bulk run of its own. The plane waves fade out smoothly around 540 eV in r²SCAN, 510 eV in PBEsol and 570 eV in LAK. The conductance per area, G, is averaged over the electrons' energies at 300 K, with the atoms at rest, and is summed over 52 inequivalent k-points in r²SCAN, on a fixed mesh of 10×10. With G₁ and G₂ the perfect crystals' ballistic conductances, the specific resistance is 1/G − (1/G₁ + 1/G₂)/2, a formula that takes the arriving electrons' directions to be randomised. 1 fΩ m² is 10⁻¹⁵ Ω m². The junction is one boundary of the periodic cell, cut midway to the next on each side, and not relaxed again. The program's second, refined self-consistent run was left out.", "structure_found_by": "The clean boundary is the lowest that r²SCAN relaxed after a search on learned potentials. The learned potential PET-MAD relaxed one C atom in each of 161 of the boundary's holes, which gave 84 unlike sites that lie within 4 Å of its plane and beside a disturbed atom. This series takes that potential's three lowest, and others spread evenly over its ranks. This one was number 62 from the lowest, and r²SCAN relaxed it, with no annealing. The guests repeat with the cell.", "tests": "For three lone O and C atoms at such boundaries in Ru and Cu, finer meshes at the boundary changed the segregation energy by at most 0.025 eV (2.5%). A finer sum over k-points, with 15 Å of each crystal in place of 11, changed the added resistance by at most 3% of itself. Thicker grains weren't tested with a guest. Without one, grains about 1.7 times as thick changed the resistance by 7% in MoSi2, by 4% in Cu and by under 2% in seven other conductors. On 15 ordered grain boundaries in 11 conductors, 25 Å of each crystal in the slab changed the resistance by at most 0.5%. As a second code, SIESTA with TBtrans repeated 21 of our smaller general boundaries and faults in PBEsol, on the same structures and by the same formula. Of those, 9 had guests, and all were drawn at random. Our DFT code's whole resistance differed from SIESTA's by a median 0.9%, and by at most 19%.", "lab_check": "We found no usable measurement of what a known amount of an impurity adds to a boundary's resistance. On elemental metals' clean boundaries this method missed its lab check, as in earlier studies, since real polycrystals resisted up to several times as much. These energies haven't been compared with measurements.", "geometry": {"chosen": "At random, from the boundaries with unlike planes on the two sides that fit a small periodic cell, are turned by over 15° and lie over 10° from a symmetric one. It stands for a general boundary, but isn't a draw from a real film's.", "lower grain": {"plane": "(8 -9 1 5)", "along_x": "[0 -1 1 -2]"}, "upper grain": {"plane": "(4 -3 -1 -15)", "along_x": "[-2 -5 7 0]"}, "disorientation_deg": 86, "that_smallest_equivalent_rotation's_axis_from_the_boundary's_normal_deg": 52, "largest_strain_of_either_grain_in_the_plane_percent": 0.14, "r²SCAN_lattice_constants_A": [2.704, 2.704, 4.262]}, "guests_per_nm2": 0.97, "segregation_energy_eV": {"r²SCAN": -0.04, "PBEsol": -0.03, "RPBE": -0.04}, "resistance": {"r²SCAN": {"specific_resistance_fOhm_m2": 0.842, "conductance_per_fOhm_m2": 0.6887, "perfect_crystal's_ballistic_conductance_per_fOhm_m2": {"lower grain": 1.53, "upper grain": 1.76}, "percent_of_channels_reflected": {"lower grain": 55.1, "upper grain": 60.9}, "percent_that_must_reflect_for_want_of_a_channel_at_the_same_wavevector_of_this_cell": {"lower grain": 0.0, "upper grain": 13.0}, "change_in_the_resistance_on_every_other_k_point_percent": 0.5}, "PBEsol": {"specific_resistance_fOhm_m2": 0.844, "conductance_per_fOhm_m2": 0.6867, "perfect_crystal's_ballistic_conductance_per_fOhm_m2": {"lower grain": 1.53, "upper grain": 1.75}, "percent_of_channels_reflected": {"lower grain": 55.0, "upper grain": 60.8}, "percent_that_must_reflect_for_want_of_a_channel_at_the_same_wavevector_of_this_cell": {"lower grain": 0.0, "upper grain": 13.0}, "change_in_the_resistance_on_every_other_k_point_percent": 0.3}, "LAK": {"specific_resistance_fOhm_m2": 0.851, "conductance_per_fOhm_m2": 0.6855, "perfect_crystal's_ballistic_conductance_per_fOhm_m2": {"lower grain": 1.54, "upper grain": 1.77}, "percent_of_channels_reflected": {"lower grain": 55.4, "upper grain": 61.2}, "percent_that_must_reflect_for_want_of_a_channel_at_the_same_wavevector_of_this_cell": {"lower grain": 0.0, "upper grain": 13.0}, "change_in_the_resistance_on_every_other_k_point_percent": 0.5}}, "its_range_across_methods_as_percent_of_their_mean": 1.0, "resistivity_that_one_such_boundary_across_a_line_every_10_nm_would_add_uOhm_cm": {"r²SCAN": 8.42, "PBEsol": 8.44, "LAK": 8.51}, "the_clean_boundary": {"r²SCAN_energy_J_m2": 2.27, "specific_resistance_fOhm_m2": {"r²SCAN": 0.814, "PBEsol": 0.816, "LAK": 0.822}}, "added_resistance": {"fOhm_m2": {"r²SCAN": 0.028, "PBEsol": 0.028, "LAK": 0.029}, "as_percent_of_the_clean": {"r²SCAN": 3.5, "PBEsol": 3.4, "LAK": 3.5}, "agreement": "Every method has the resistance rise.", "fOhm_m2_on_every_other_k_point": {"r²SCAN": 0.026, "PBEsol": 0.026, "LAK": 0.026}}, "the_boundary": {"about": "In r²SCAN, against the perfect crystal with as many atoms. An atom is disturbed if its dozen or so nearest neighbours lie, as a root mean square, over 0.26 Å from their places on either side. Those counts, the distances and the holes are of the host's atoms alone. A guest's neighbours reach to 1.25 times its shortest bond to another element, allowing for the atoms' sizes.", "guests": [{"height_over_the_boundary's_plane_A": 2.8, "neighbours_A": [["Ru", 1.97], ["Ru", 1.98], ["Ru", 1.99], ["Ru", 2.01], ["Ru", 2.02], ["Ru", 2.02]], "Voronoi_volume_A3": 8.1, "Bader_charge_e": -0.91}], "the_guest_in_the_bulk": {"sort": "an added atom", "neighbours_A": [["Ru", 2.0], ["Ru", 2.0], ["Ru", 2.0], ["Ru", 2.0], ["Ru", 2.0], ["Ru", 2.0]], "Voronoi_volume_A3": 8.0, "Bader_charge_e": -0.9}, "farthest_that_a_host_atom_moved_A": 0.21, "with_the_guests": {"repeat's_area_A2": 103.6, "excess_volume_A3_per_A2": 0.38, "disturbed_atoms_per_nm2": 40.6, "thickness_of_their_layer_A": 6.7, "change_in_pairs_within_3.24_A_per_nm2": {"Ru–Ru": -19.3}, "shortest_distances_A": {"Ru–Ru": {"here": 2.38, "in_the_bulk": 2.64}}, "roomiest_hole's_distance_to_its_atoms_A": {"here": 2.19, "in_the_bulk": 1.89}}, "clean": {"repeat's_area_A2": 103.6, "excess_volume_A3_per_A2": 0.33, "disturbed_atoms_per_nm2": 38.6, "thickness_of_their_layer_A": 6.7, "change_in_pairs_within_3.24_A_per_nm2": {"Ru–Ru": -19.3}, "shortest_distances_A": {"Ru–Ru": {"here": 2.38, "in_the_bulk": 2.64}}, "roomiest_hole's_distance_to_its_atoms_A": {"here": 2.19, "in_the_bulk": 1.89}}}, "structure": {"repeat_in_the_plane_A": [[9.7382, 0.0, 0.0], [0.3638, 10.6345, 0.0]], "lower_crystal": {"fills_the_heights_below_A": -0.13, "vectors_A": [[9.7382, 0.0, 0.0], [0.3638, 10.6345, 0.0], [1.1266, -2.4437, 0.2608]], "atoms_A": [["Ru", 5.617, 1.09, -0.022], ["Ru", 4.123, 0.629, 2.108]]}, "atoms_between_A": [["Ru", 5.618, 1.088, -0.02], ["Ru", 4.484, 9.546, 0.02], ["Ru", 7.106, 9.277, 0.233], ["Ru", 5.614, 7.102, 0.283], ["Ru", 8.233, 6.833, 0.502], ["Ru", 6.734, 4.656, 0.548], ["Ru", 9.357, 4.391, 0.765], ["Ru", 7.857, 2.216, 0.806], ["Ru", 0.748, 1.95, 1.026], ["Ru", 9.349, 10.404, 1.063], ["Ru", 2.238, 10.138, 1.289], ["Ru", 0.743, 7.96, 1.315], ["Ru", 3.368, 7.699, 1.536], ["Ru", 1.873, 5.519, 1.584], ["Ru", 4.502, 5.252, 1.811], ["Ru", 3.0, 3.076, 1.854], ["Ru", 5.614, 2.809, 2.058], ["Ru", 4.125, 0.628, 2.115], ["Ru", 6.737, 0.366, 2.314], ["Ru", 5.619, 8.828, 2.37], ["Ru", 8.234, 8.548, 2.579], ["Ru", 6.751, 6.375, 2.635], ["Ru", 9.364, 6.106, 2.829], ["Ru", 7.877, 3.922, 2.91], ["Ru", 0.762, 3.676, 3.106], ["Ru", 8.991, 1.49, 3.148], ["Ru", 1.89, 1.224, 3.347], ["Ru", 0.756, 9.684, 3.429], ["Ru", 3.382, 9.407, 3.618], ["Ru", 1.865, 7.25, 3.667], ["Ru", 4.5, 6.978, 3.856], ["Ru", 2.989, 4.81, 3.946], ["Ru", 5.614, 4.52, 4.16], ["Ru", 4.102, 2.335, 4.212], ["Ru", 6.706, 2.064, 4.416], ["Ru", 5.572, 10.518, 4.497], ["Ru", 8.199, 10.287, 4.641], ["Ru", 6.741, 8.095, 4.745], ["Ru", 9.378, 7.818, 4.916], ["Ru", 7.886, 5.64, 4.985], ["Ru", 0.774, 5.405, 5.225], ["Ru", 9.015, 3.248, 5.236], ["Ru", 0.386, 0.78, 5.403], ["Ru", 1.883, 2.951, 5.491], ["Ru", 1.912, 8.99, 5.762], ["Ru", 2.982, 0.521, 5.786], ["Ru", 3.021, 6.547, 5.946], ["Ru", 4.525, 8.695, 6.069], ["Ru", 5.604, 6.261, 6.177], ["Ru", 4.14, 4.016, 6.287], ["Ru", 6.788, 3.737, 6.496], ["Ru", 7.874, 1.355, 6.606], ["Ru", 5.229, 1.588, 6.7], ["Ru", 9.32, 9.526, 6.827], ["Ru", 6.715, 9.852, 6.881], ["Ru", 7.869, 7.344, 7.053], ["Ru", 0.851, 7.169, 7.272], ["Ru", 9.034, 4.979, 7.364], ["Ru", 1.916, 4.654, 7.496], ["Ru", 2.836, 2.14, 7.803], ["Ru", 0.314, 1.253, 7.915], ["Ru", 3.96, 10.133, 8.148], ["Ru", 4.06, 5.789, 8.169], ["Ru", 6.638, 5.444, 8.384], ["Ru", 1.38, 9.546, 8.546], ["Ru", 5.698, 8.079, 8.57], ["Ru", 5.199, 3.435, 8.595], ["Ru", 6.836, 1.025, 8.832], ["Ru", 8.075, 3.148, 8.887], ["Ru", 8.237, 9.026, 8.987], ["Ru", 0.867, 3.247, 9.202], ["Ru", 3.113, 7.845, 9.282], ["Ru", 0.473, 7.318, 9.709], ["Ru", 4.522, 1.428, 9.74], ["Ru", 1.98, 0.887, 9.976], ["Ru", 7.727, 6.766, 10.032], ["Ru", 9.136, 0.271, 10.334], ["Ru", 5.071, 6.047, 10.37], ["Ru", 2.381, 5.436, 10.393], ["Ru", 9.472, 4.975, 10.628], ["Ru", 6.989, 10.209, 10.782], ["Ru", 4.218, 9.571, 10.807], ["Ru", 6.888, 4.278, 10.921], ["Ru", 1.661, 9.129, 11.106], ["Ru", 4.269, 3.718, 11.207], ["C", 4.997, 0.482, 11.43], ["Ru", 1.721, 3.133, 11.498], ["Ru", 8.81, 8.584, 11.512], ["Ru", 8.755, 2.54, 11.646], ["Ru", 6.151, 7.915, 11.707], ["Ru", 3.491, 7.336, 11.92], ["Ru", 6.221, 2.003, 11.924], ["Ru", 0.918, 6.72, 12.204], ["Ru", 3.415, 1.357, 12.246], ["Ru", 0.9, 0.736, 12.467], ["Ru", 8.013, 6.133, 12.503], ["Ru", 8.068, 0.155, 12.798], ["Ru", 5.39, 5.518, 12.807], ["Ru", 2.787, 4.949, 12.962], ["Ru", 5.75, 10.089, 13.124], ["Ru", 0.151, 4.343, 13.194], ["Ru", 3.119, 9.566, 13.284], ["Ru", 7.289, 3.757, 13.492], ["Ru", 0.542, 8.985, 13.591], ["Ru", 4.655, 3.158, 13.761], ["Ru", 7.633, 8.373, 13.831], ["Ru", 2.017, 2.569, 14.076], ["Ru", 5.014, 7.778, 14.08], ["Ru", 9.157, 1.985, 14.305], ["Ru", 2.409, 7.176, 14.326], ["Ru", 6.537, 1.386, 14.549], ["Ru", 9.529, 6.576, 14.57], ["Ru", 3.89, 0.785, 14.851], ["Ru", 6.9, 5.994, 14.87], ["Ru", 1.275, 0.19, 15.086], ["Ru", 4.269, 5.381, 15.147], ["Ru", 1.651, 4.819, 15.333], ["Ru", 8.767, 10.222, 15.352]], "upper_crystal": {"fills_the_heights_above_A": 15.495, "vectors_A": [[-9.7382, 0.0, 0.0], [-0.3638, -10.6345, 0.0], [-2.6212, -0.5951, 0.2604]], "atoms_A": [["Ru", -0.967, 4.211, 15.647], ["Ru", -0.59, 1.969, 14.302]]}}, "run_times": ["relaxations of the guest in the boundary's holes, on the learned potential PET-MAD (234 atoms): 851 s on 32 vCPUs (AMD EPYC).", "r²SCAN relaxation of the boundary with its guest, in our DFT code (234 atoms): 24 s on one H200.", "r²SCAN single points of the grains' perfect crystals, in our DFT code, 2 runs (2 atoms): 8 to 21 s each on one H200.", "r²SCAN relaxation of the clean boundary, in our DFT code (232 atoms): 12 s on one H200.", "relaxations of the guest in the perfect crystal's holes, on the learned potential PET-MAD (145 atoms): 63 s on 16 vCPUs (Intel Xeon).", "r²SCAN relaxation of the guest in the perfect crystal, in our DFT code, 3 runs (144 to 145 atoms): 190 to 307 s each on 16 vCPUs (AMD EPYC).", "r²SCAN single point of the perfect supercell, in our DFT code (144 atoms): 56 s on 16 vCPUs (AMD EPYC).", "r²SCAN single point of the guest in the perfect crystal, in our DFT code (145 atoms): 96 s on one H200.", "r²SCAN single point of the perfect supercell, in our DFT code (144 atoms): 72 s on one H200.", "PBEsol relaxation of the bulk, in our DFT code (2 atoms): 8 s on 16 vCPUs (AMD EPYC).", "PBEsol single point of the guest in the perfect crystal, in our DFT code (145 atoms): 54 s on one H200.", "PBEsol single point of the perfect supercell, in our DFT code (144 atoms): 40 s on one H200.", "RPBE relaxation of the bulk, in our DFT code (2 atoms): 9 s on 16 vCPUs (AMD EPYC).", "RPBE single point of the guest in the perfect crystal, in our DFT code (145 atoms): 67 s on one H200.", "RPBE single point of the perfect supercell, in our DFT code (144 atoms): 44 s on one H200.", "r²SCAN single point of the bicrystal with its guests, in our DFT code (234 atoms): 196 s on one H200.", "PBEsol single point of the bicrystal with its guests, in our DFT code (234 atoms): 89 s on one H200.", "PBEsol single points of the grains' perfect crystals, in our DFT code (2 atoms): 9 s on one H200.", "RPBE single point of the bicrystal with its guests, in our DFT code (234 atoms): 53 s on one H200.", "RPBE single points of the grains' perfect crystals, in our DFT code (2 atoms): 10 s on one H200.", "r²SCAN single point of the bicrystal, in our DFT code (232 atoms): 176 s on one H200.", "PBEsol single point of the bicrystal, in our DFT code (232 atoms): 81 s on one H200.", "RPBE single point of the bicrystal, in our DFT code (232 atoms): 50 s on one H200.", "r²SCAN transmission in our DFT code, 2 runs (349 to 350 atoms): 325 to 356 s each on one H200.", "PBEsol transmission in our DFT code, 2 runs (349 to 350 atoms): 302 to 318 s each on one H200.", "LAK transmission in our DFT code, 2 runs (349 to 350 atoms): 375 s each on one H200.", "r²SCAN relaxation of the boundary with its guests taken out again, in our DFT code (232 atoms): 18 s on one H200."]}